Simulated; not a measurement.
{"formula": "BiCuGe2O6", "space_group": "C2/c", "property": "relaxed structure and formation energy", "method": {"name": "r²SCAN", "program": "dft", "known_error": "On oxides and halides in our tests, it missed measured formation enthalpies by 0.07 eV per atom and volumes by 1% on average. Its competing phases and elements may have used any of our builds. Put on one zero, their energies agreed within 0.13 meV per atom in nine of ten, but about one magnetic run in fifty ended in another state."}, "notes": ["A learned potential took the relaxation's first steps, and DFT finished it. No distortion of lower symmetry was looked for, except any that an order of spins or orbitals brings, so the crystal may be unstable against one.", "The values with spin–orbit coupling rest on a further run, with no atom moved. All the others leave it out. In our tests on four compounds of Pb, formation energies lay 0.12 eV per atom below measured enthalpies on average without the coupling, and 0.03 below with it.", "The hull is built from a list of measured and predicted phases of these elements, in the same method. Most of those were relaxed by a learned potential and then loosely by DFT, which in a few left the potential's cell as it was.", "In our tests the cohesive energies of 22 transition metals missed by 0.4 eV per atom on average, and a compound carries its elements' errors in proportion.", "Without spin–orbit coupling, which lowers free atoms of Tl, Pb, Bi and Po, the cohesive energy is too high.", "A label such as O1 counts that element's sites, in the structure's order.", "Our list of phases has no other structure of this formula, so none was compared.", "r²SCAN binds monovalent Cu in oxides too weakly against divalent Cu and the metal, by about 0.1 eV for each Cu atom in our test against measurement. So it makes Cu₂O unstable against CuO and Cu, though the real one is stable.", "r²SCAN puts Cu's and Ag's filled d levels too high, so such a compound's gap is typically 0.8 to 1.5 eV too narrow, and can close.", "With spin–orbit coupling a gap in r²SCAN is usually too narrow, so it needn't be nearer the real one than the gap without."], "values": {"formation_energy_eV_per_atom": -1.415, "energy_above_hull_meV_per_atom": 105, "cohesive_energy_eV_per_atom": 4.51, "band_gap_eV": 1.54, "gap_is_direct": false, "least_direct_gap_eV": 1.59, "density_g_per_cm3": 6.18, "volume_Å3_per_atom": 13.81, "magnetic_order": "none", "formation_energy_with_spin_orbit_eV_per_atom": -1.362, "band_gap_with_spin_orbit_eV": 1.22, "least_direct_gap_with_spin_orbit_eV": 1.27, "dimensions_of_bonding": 3, "is_polar": false, "nearest_neighbours_Å": {"Ge–O": 1.74, "Cu–O": 1.87, "Bi–O": 2.35}, "neighbours": {"Bi": "6 O (2 at 2.35, 2 at 2.37 and 2 at 2.41 Å) [BiO₆ octahedron, angles 75 to 112°]", "Cu": "4 O (2 at 1.87 and 2 at 2.71 Å, the nearest two 178° apart) [CuO₄, with angles of 70, 87, 91 and 178°; 4 more O at 3.06 to 3.11 Å]", "Ge": "4 O at 1.74 to 1.78 Å [GeO₄ tetrahedron, angles 104 to 118°]", "O1": "1 Ge at 1.74 Å, 1 Cu at 1.87 Å (Ge–O–Cu 115°) and 1 Bi at 2.41 Å", "O2": "1 Ge at 1.76 Å, 2 Bi at 2.35 and 2.37 Å and 1 Cu at 2.71 Å", "O3": "2 Ge at 1.77 and 1.78 Å (127° apart)"}, "shortest_distances_of_other_pairs_Å": {"Cu–Ge": 3.04, "Ge–Ge": 3.18, "Bi–Cu": 3.22, "Bi–Ge": 3.61, "Bi–Bi": 3.73}, "lowest_mixture_of_other_formulas": [{"formula": "Bi4Ge3O12", "space_group": "I-43d", "share_of_atoms": 0.475, "formation_energy_eV_per_atom": -1.602, "structure_is_from": "the Materials Project"}, {"formula": "GeO2", "space_group": "P4_2/mnm", "share_of_atoms": 0.375, "formation_energy_eV_per_atom": -1.818, "structure_is_from": "the Materials Project"}, {"formula": "CuO", "space_group": "C2/c", "share_of_atoms": 0.1, "formation_energy_eV_per_atom": -0.771, "structure_is_from": "the Materials Project"}, {"formula": "Cu", "share_of_atoms": 0.05}], "energy_above_that_mixture_meV_per_atom": 105}, "structure": {"cell": {"a": 10.411, "b": 10.05, "c": 5.644, "beta": 110.71}, "sites": [["Bi", "4e", 0, 0.1213, 0.25], ["Cu", "4e", 0, 0.7239, 0.25], ["Ge", "8f", 0.1924, 0.4272, 0.2037], ["O", "8f", 0.1263, 0.2724, 0.0824], ["O", "8f", 0.1278, 0.0557, 0.6659], ["O", "8f", 0.1343, 0.4517, 0.4614]], "relaxed_in": "r²SCAN", "before_relaxation": {"source": "a calculated one from the Alexandria database", "space_group": "C2/c", "cell": {"a": 10.592, "b": 10.138, "c": 5.706, "beta": 110.69}, "sites": [["Bi", "4e", 0, 0.1209, 0.25], ["Cu", "4e", 0, 0.7233, 0.25], ["Ge", "8f", 0.1934, 0.4267, 0.2062], ["O", "8f", 0.1238, 0.2721, 0.0845], ["O", "8f", 0.1275, 0.0586, 0.6659], ["O", "8f", 0.1357, 0.4516, 0.4642]]}}, "notes_on_the_results": {"notes": ["Through its 6 O, Bi shares edges with 2 Bi and 3 Cu, and corners with 6 Ge. Through its 4 O, Cu shares edges with 3 Bi, and corners with 4 Ge. Through its 4 O, Ge shares corners with 3 Bi, 2 Cu and 2 Ge (Ge–O–Ge 127°).", "The formation energy is relative to rhombohedral Bi, fcc Cu, diamond Ge and O₂ molecules.", "No moments survive from a start with parallel spins.", "The band gap is indirect, from Γ to a point near k = (0.78, 0, −0.05). The least direct gap lies at a point near k = (0.78, 0, −0.05). Here k is in the reciprocal axes of the conventional cell."]}, "run_times": {"relaxation_and_ground_state": ["The learned potential PET-MAD, first guess at the structure, which DFT may not use (20 atoms): 11 s on 4 vCPUs (Intel Xeon).", "r²SCAN single point, 2 runs (20 atoms): 11 s (24 k-points) and 23 s (36 k-points, spin-polarised) on 4 vCPUs (AMD EPYC).", "r²SCAN single point (20 atoms, 144 k-points): 10 s on 16 vCPUs (AMD EPYC).", "r²SCAN relaxation (20 atoms, 36 k-points, 6 steps): 8 s on 16 vCPUs (Intel Xeon).", "r²SCAN single point with band energies, 2 runs (20 atoms, 36 k-points): 7 s (bands at 33 k-points) and 9 s (bands at 65 k-points) on 16 vCPUs (AMD EPYC).", "r²SCAN+SOC single point with band energies, 2 runs (20 atoms, 24 k-points): 16 s (bands at 13 k-points) and 18 s (with a search for the band edges over many further k-points) on 16 vCPUs (AMD EPYC).", "Together these used 21 vCPU-minutes."]}}